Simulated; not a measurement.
{"formula": "Cs2TmNpSe4", "space_group": "P2/m", "property": "band gap", "method": {"name": "HSE06, without phonons or spin–orbit coupling", "program": "our DFT code", "known_error": "We have no test on such magnets, and in our tests on four magnetic dioxides of actinides HSE06 missed the measured gap by 0.3 eV on average."}, "notes": ["Real 4f levels can lie within the gap, and absorb light below it.", "HSE06 with spin–orbit coupling isn't set up here for magnets.", "Spin–orbit coupling, which is left out, splits a partly filled f shell, and may change this gap markedly.", "The remaining notes are on the crystal's structure and ground state.", "Tm is calculated as trivalent, with its 4f electrons held in the core, so their moment and levels are left out. Its PAW file is pslibrary's, regenerated with an added f projector that was set by agreement with VASP.", "Tm's empty 4f level may really lie below the conduction band, and narrow the gap.", "A partly filled 5f shell has several states in r²SCAN, and a calculation can end in one that is up to 0.1 eV per atom above the lowest, with another gap and another ranking of the magnetic orders.", "The ground state's moments on neptunium are the spins alone, without the orbital moments that spin–orbit coupling brings. The real moments on neptunium, and their order, may be quite different, or they may vanish.", "r²SCAN puts the filled 5f levels of neptunium too high and the empty ones too low, so the real gap may be much wider than r²SCAN's.", "r²SCAN+rVV10 can choose the wrong magnetic order, or give one to a crystal that really has none."], "caution": "Some of these results are doubtful; see the notes after them.", "structure": {"cell": {"a": 7.36, "b": 4.24, "c": 8.673, "beta": 106.42}, "sites": [["Cs", "1a", 0, 0, 0], ["Cs", "1e", 0.5, 0.5, 0], ["Tm", "1f", 0, 0.5, 0.5], ["Np", "1g", 0.5, 0, 0.5], ["Se", "2m", 0.2193, 0, 0.6857], ["Se", "2n", 0.2606, 0.5, 0.3111]], "relaxed_in": "r²SCAN+rVV10", "starting_structure": "a calculated one from the Alexandria database"}, "values": {"band_gap_eV": 1.5, "gap_type": "direct", "valence_top_at": "Γ", "conduction_bottom_at": "Γ", "least_direct_gap_eV": 1.5, "band_gap_with_spin_orbit_eV": null}, "ground_state": {"method": "r²SCAN+rVV10", "program": "our DFT code", "energy_above_hull_meV_per_atom": 9, "band_gap_eV": 0.58, "magnetic_order_without_4f_moments": "ferromagnetic", "kind_of_order_is_decided_in_this_method": false}, "notes_on_the_results": {"notes": ["Both edges belong to the majority spin.", "HSE06's state is the lower of two that were found with the d or f orbitals filled differently, by 11 meV per atom.", "The remaining notes are on the crystal's structure and ground state.", "The magnetic order is undecided, since the lowest states are too close to rank with confidence.", "The gap depends on the order: in r²SCAN+rVV10 and on the same k-points, another state, with opposed spins and no net moment, has a gap that is 0.13 eV wider."]}, "run_times": {"this_property": ["Our DFT code, HSE06 single point with band energies, 2 runs (8 atoms, 45 k-points, bands at 8 k-points, spin-polarised): 4.0 to 6.0 min each on 16 vCPUs.", "Our DFT code, PBEsol+U single point, with its SCF unconverged (8 atoms, 12 k-points, spin-polarised): 18 s on 4 vCPUs (AMD EPYC).", "Our DFT code, PBEsol+U single point, 2 runs (8 atoms, 12 k-points, spin-polarised): 5 to 36 s each on 4 vCPUs (AMD EPYC).", "Our DFT code, PBEsol+U search for the lowest filling of the orbitals (8 atoms, 12 k-points, spin-polarised, light settings): 27 s on 4 vCPUs (AMD EPYC).", "Together these used 2.8 vCPU-hours."]}}